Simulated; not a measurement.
{"formula": "Ni2FeTe3", "space_group": "P2_1/m", "property": "band gap", "method": {"name": "HSE06, without phonons or spin–orbit coupling", "program": "dft", "known_error": "In our tests HSE06 left no gap in two magnets that are measured to have one of about 1 eV or more."}, "notes": ["The calculation keeps the crystal's symmetry, so it could miss a gap that needs orbitals or charges to order, or atoms to pair.", "The remaining notes are on the crystal's structure and ground state.", "r²SCAN+rVV10 can give a metal moments that are too large, or that the real one lacks, and can choose the wrong order."], "structure": {"cell": {"a": 7.379, "b": 3.683, "c": 9.783, "beta": 106.97}, "sites": [["Ni", "2e", 0.0409, 0.25, 0.4277], ["Ni", "2e", 0.604, 0.25, 0.0934], ["Fe", "2e", 0.2071, 0.25, 0.7068], ["Te", "2e", 0.5729, 0.25, 0.8308], ["Te", "2e", 0.7264, 0.25, 0.4929], ["Te", "2e", 0.9553, 0.25, 0.1641]], "relaxed_in": "r²SCAN+rVV10", "starting_structure": "a calculated one from the Alexandria database"}, "values": {"band_gap_eV": 0.0}, "ground_state": {"method": "r²SCAN+rVV10", "program": "dft", "energy_above_hull_meV_per_atom": 54, "band_gap_eV": 0.0, "band_gap_with_spin_orbit_eV": 0.0, "magnetic_order": "ferromagnetic"}, "notes_on_the_results": {"notes": ["Neither spin has a gap at the Fermi level in HSE06."]}, "run_times": {"this_property": ["HSE06 single point with band energies, 2 runs (12 atoms, 70 k-points, bands at 15 k-points, spin-polarised): 3.6 to 3.7 min each on 16 vCPUs (AMD EPYC).", "PBEsol+U single point, 2 runs (12 atoms, 12 k-points, spin-polarised): 11 to 15 s each on 4 vCPUs (AMD EPYC).", "PBEsol+U search for the lowest filling of the orbitals (12 atoms, 12 k-points, spin-polarised, light settings): 3.6 min on 4 vCPUs (AMD EPYC).", "Together these used 2.2 vCPU-hours."]}}